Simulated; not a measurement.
{"formula": "Sr2HfS4", "space_group": "Pbam", "property": "band gap under pressure", "method": {"name": "r²SCAN+rVV10, from cells of slightly less and more volume with the shape and atoms relaxed, at 0 K", "program": "dft", "known_error": "In our tests of r²SCAN on nine mostly stiff crystals without moments, the gap's dE/d ln V was on average 1.0 eV from the measured one and its dE/dP 7 meV per GPa, though a soft crystal's error per GPa can be many times that."}, "notes": ["The slopes leave out spin–orbit coupling, which can change them.", "The remaining notes are on the crystal's structure and ground state.", "The gap in r²SCAN+rVV10 is typically 20 to 30% too narrow, by our tests."], "structure": {"cell": {"a": 7.314, "b": 11.854, "c": 3.977}, "sites": [["Sr", "4g", 0.089, 0.3194, 0], ["Hf", "2b", 0, 0, 0.5], ["S", "4g", 0.2208, 0.0505, 0], ["S", "4h", 0.1231, 0.8033, 0.5]], "relaxed_in": "r²SCAN+rVV10", "starting_structure": "a calculated one from the Alexandria database"}, "values": {"gap_slope_with_pressure_meV_per_GPa": -40.5, "gap_slope_with_log_volume_eV": 2.43, "least_direct_gap_slope_with_log_volume_eV": 2.43, "hydrostatic_bulk_modulus_GPa": 59.9}, "ground_state": {"method": "r²SCAN+rVV10", "program": "dft", "energy_above_hull_meV_per_atom": 30, "band_gap_eV": 1.8, "band_gap_with_spin_orbit_eV": 1.79, "magnetic_order": "none"}, "notes_on_the_results": {"notes": ["With 2% less and more volume (steps of 0.02 in ln V), and the shape and atoms relaxed, the pressure changes by +1.25 and −1.15 GPa, which is a bulk modulus of 59.9 GPa. Each 1% of volume changes a by 0.29%, b by 0.45% and c by 0.27%.", "The r²SCAN+rVV10 gap changes by −50 meV when squeezed and by +47 meV when stretched, so dE/d ln V is 2.43 eV and dE/dP is −40.5 meV per GPa.", "The gap stays direct, so the least direct gap has nearly the same slope."]}, "run_times": {"this_property": ["r²SCAN+rVV10 relaxation in a fixed cell, 6 runs (14 atoms, 112 k-points): from 8 s (1 step) to 29 s (4 steps) on 16 vCPUs (AMD EPYC), summing to 99 s.", "r²SCAN+rVV10 single point with band energies, 3 runs (14 atoms, 24 k-points, bands at 39 k-points): 8 to 19 s each on 16 vCPUs (AMD EPYC), summing to 36 s.", "Together these used 36 vCPU-minutes."]}}